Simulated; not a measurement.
{"formula": "BiMg2O2(PO4)", "space_group": "Pnma", "property": "point defect", "of": {"defect": "interstitial H"}, "method": {"name": "DD-RSH-CAM supercell at one k-point, with the atoms held where r²SCAN left them after a search in PBEsol, and corrected for its size", "program": "VASP 6.6.1, with our DFT code for the band gap and the permittivities, and pydefect 0.10.1 for the correction", "known_error": "Hydrogen's levels were 0.13 eV from measured ones on average in eight semiconductors, though in wide gaps it came out deep where a shallow state is also seen."}, "notes": ["Charges from +1 to −1 were calculated, in a supercell of 80 atoms whose images lie 9.4 Å apart. There, at one mean-value k-point, away from Γ, VASP relaxed eleven defect structures with PBEsol, and then, with r²SCAN, the best at each charge that the defect held. A relaxation stops, often at its first step in the second functional, once it is predicted to gain under 4 meV more in the first or 8 meV in the second, and that gain is counted. One that runs out of steps may have up to 50 meV left. The size correction (after Kumagai and Oba) uses a static permittivity of 7.6 to 16.2 by axis.", "VASP then ran DD-RSH-CAM on four of the defect's structures and on the perfect cell, with the atoms held. Those are the states that were stable in r²SCAN or might become so, and the hybrid hasn't tested any other charge. The valence-band top is the perfect cell's highest level, moved by r²SCAN's step from its k-point to the true top, and the gap of 6.6 eV is DD-RSH-CAM's by our DFT code. These values leave out spin–orbit coupling, which narrows the ground state's gap by 0.45 eV. DD-RSH-CAM's share of exact exchange falls from 100% at short range to 30% at long range, which is the inverse of the crystal's electronic permittivity, and is half way between at 0.3 Å.", "Only its likeliest places were calculated, so a lower one may have been missed. Only the nearest neighbours are listed, so longer bonds may be left out.", "In our tests on nine oxides of Zn, Cd or main-group metals, DD-RSH-CAM's gap was always wider than the measured one, by 0.7 eV on average. So this gap may be too wide, and levels may lie nearer one edge or both than is given.", "The remaining notes are on the crystal's structure and ground state.", "With spin–orbit coupling a gap in r²SCAN is usually too narrow, so it needn't be nearer the real one than the gap without."], "caution": "Some of these results are doubtful; see the notes after them.", "values": {"host_band_gap_eV": 6.56, "stable_charges": [1, -1], "transition_levels": [{"charges": "+1/-1", "above_valence_band_eV": 4.91, "below_conduction_band_eV": 1.65}]}, "structure": {"cell": {"a": 11.901, "b": 5.286, "c": 7.808}, "sites": [["Bi", "4c", 0.0971, 0.25, 0.0088], ["Mg", "4c", 0.4011, 0.25, 0.1906], ["Mg", "4c", 0.4058, 0.25, 0.7984], ["P", "4c", 0.1983, 0.25, 0.4823], ["O", "4c", 0.2551, 0.25, 0.3068], ["O", "4c", 0.284, 0.25, 0.6274], ["O", "8d", 0.0045, 0.5019, 0.8281], ["O", "8d", 0.1245, 0.0077, 0.4946]], "relaxed_in": "r²SCAN", "starting_structure": "a calculated one from the Materials Project"}, "ground_state": {"method": "r²SCAN", "program": "our DFT code", "energy_above_hull_meV_per_atom": 0, "magnetic_order": "none"}, "notes_on_the_results": {"notes": ["As the Fermi level rises through the gap, the defect's charge goes from +1 to −1. (+1/−1) lies 4.91 eV above the valence-band top and 1.65 eV below the conduction-band bottom. It takes more than one electron at once (negative U), and there the charge 0 lies 1.29 eV higher.", "Counting from the valence-band top, the study from r²SCAN's energies, in HSE06's gap of 5.1 eV, has (+1/−1) at 3.63 eV. That puts (+1/−1) 1.45 eV below HSE06's conduction-band bottom.", "At a charge of +1, it has 2 O at 1.18 to 1.25 Å. At a charge of −1, it has 1 Bi at 1.98 Å, 1 Mg at 2.09 Å and 1 O at 2.32 Å.", "At a charge of −1, DD-RSH-CAM leaves a force of 1.2 eV/Å, net of any in the perfect cell, on an atom, so that state might gain up to some tenths of an eV by relaxing.", "The remaining notes are on the crystal's structure and ground state.", "The ground state's band edges weren't searched for again with spin–orbit coupling, so its gap with that may be too wide.", "Without spin–orbit coupling, a wide gap in r²SCAN of an oxide of Bi is typically within about 10% of the measured edge of absorption."]}, "run_times": {"this_property": ["Our DFT code, r²SCAN DFPT permittivity and Born charges with their ground state (40 atoms, 24 k-points, further k-points of its own for the field's response): 60 s on 16 vCPUs (AMD EPYC).", "Our DFT code, RPA@r²SCAN dielectric matrix at one q-point with its ground state (40 atoms, 2 k-points, 2,049 empty bands, 150 eV screening cutoff): 2.9 min on 16 vCPUs (Intel Xeon).", "Our DFT code, DD-RSH-CAM single point (40 atoms, 18 k-points): 2.9 min on 16 vCPUs (Intel Xeon).", "Our DFT code, DD-RSH-CAM's screened stand-in single point with band energies (40 atoms, 18 k-points, bands at 3 k-points): 4.4 min on 16 vCPUs (Intel Xeon).", "Our DFT code, r²SCAN single point (40 atoms, 24 k-points): 18 s on 4 vCPUs (AMD EPYC).", "Our DFT code, HSE06 single point with band energies (40 atoms, 18 k-points, bands at 3 k-points): 3.0 min on 16 vCPUs (AMD EPYC).", "Our DFT code, r²SCAN single point with band energies (40 atoms, 54 k-points, bands at 4 k-points): 22 s on 16 vCPUs (Intel Xeon).", "Our DFT code, r²SCAN DFPT Γ-point phonons, permittivity and Born charges with their ground state (40 atoms, 24 k-points, further k-points of its own for the field's response): 3.3 min on 16 vCPUs (AMD EPYC).", "pydefect, finite-size charge corrections, 20 runs: 2 to 3 s each on 4 vCPUs, summing to 49 s.", "Its runs, timed or not, include those on the perfect crystal, and the semilocal search for the defect's structures."]}}